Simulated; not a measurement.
{"series": "infrared bands: on several surfaces: HfCp(NMe₂)₃ binds at X–H and loses NMe₂ as HNMe₂", "what_changes": "the surface", "about": "These values are gathered from the members' own records, and the series may have further members that aren't given here. A pair of members is compared in the methods that have both. The methods disagree on it if two put it in opposite orders, each by more than any stated margin, and it's otherwise too close to tell if one is within that margin. Signs are counted likewise. A percentage is null where the mean size is within the margin. Agreement between methods doesn't show that they're right.", "quantities": [{"quantity": "the harmonic wavenumber of the mean C–H stretch of CH on two C and M, after the step, in cm⁻¹", "methods_and_checks": [{"for": ["Si(100)-(2×1), with one H on each dimer atom"], "about": "Plane-wave PAW DFT on slabs in VASP 6.6.1, with each method's force constants at its own minimum, for the atoms around the named group alone. In the quantity's name, M stands for an added group's central atom, A for one of the face's own atoms other than C, N, O or a chalcogen, and Hal for a halogen. A mean is over r²SCAN+rVV10's modes of that motion, by our code's assignment, whatever their phase or intensity, so neither it nor a highest mode need be where a member's band peaks. The other methods' modes are matched to those. Anharmonicity, which these values lack, lowers a stretch of H by about 4%, or more if it's hydrogen-bonded. Against 31 measured bands of groups on semiconductors, r²SCAN+rVV10's wavenumbers (with anharmonicity for stretches of H, and otherwise harmonic) are a median 0.6% off, or 12 cm⁻¹, with 12 too high. 30 are within 6%, and the worst is 7% off. Of 23 differences of 20 cm⁻¹ or more between like bands, 23 have the right sign, and their median error is 30%. That passed our marks, which were a median of 2.5%, nine in ten within 6%, four signs in five, and differences to 50%."}, {"for": ["α-cristobalite SiO₂(101) with 4.9 single silanols per nm²", "β-Si₃N₄(0001) with 6.0 NH₂ and 6.0 NH per nm²"], "about": "Plane-wave PAW DFT on slabs in VASP 6.6.1, with each method's force constants at its own minimum, for the atoms around the named group alone. In the quantity's name, M stands for an added group's central atom, A for one of the face's own atoms other than C, N, O or a chalcogen, and Hal for a halogen. A mean is over r²SCAN+rVV10's modes of that motion, by our code's assignment, whatever their phase or intensity, so neither it nor a highest mode need be where a member's band peaks. The other methods' modes are matched to those. Anharmonicity, which these values lack, lowers a stretch of H by about 4%, or more if it's hydrogen-bonded. Against 27 measured bands of groups on oxides and nitrides, mostly as powders or films, r²SCAN+rVV10's wavenumbers (with anharmonicity for stretches of H, and otherwise harmonic) are a median 1.5% off, or 27 cm⁻¹, with 11 too high. 25 are within 6%, and the worst is 9% off. Of 24 differences of 20 cm⁻¹ or more between like bands, 19 have the right sign, and their median error is 60%. 2 more measured bands couldn't be matched with a calculated one. 1 hadn't finished, and couldn't turn the verdict. That missed our marks, which were a median of 2.5%, nine in ten within 6%, four signs in five, and differences to 50%."}], "members": [{"member": "Si(100)-(2×1), with one H on each dimer atom", "note": "Here it's the mean C–H stretch of CH on two C and Hf.", "r²SCAN+rVV10": 3214.0, "rev-vdW-DF2": 3134.0, "PBEsol": 3139.0}, {"member": "α-cristobalite SiO₂(101) with 4.9 single silanols per nm²", "note": "Here it's the mean C–H stretch of CH on two C and Hf.", "r²SCAN+rVV10": 3216.0, "rev-vdW-DF2": 3135.0, "PBEsol": 3139.0}, {"member": "β-Si₃N₄(0001) with 6.0 NH₂ and 6.0 NH per nm²", "note": "Here it's the mean C–H stretch of CH on two C and Hf.", "r²SCAN+rVV10": 3215.0, "rev-vdW-DF2": 3135.0, "PBEsol": 3139.0}], "agreement": {"margin": 10.0, "all methods": {"on_each_member's_sign": {"agree": 3, "disagree": 0}, "on_each_pair's_order": {"agree": 0, "disagree": 0, "too_close_to_tell": 3}}, "rev-vdW-DF2 against r²SCAN+rVV10": {"on_each_member's_sign": {"agree": 3, "disagree": 0}, "on_each_pair's_order": {"agree": 0, "disagree": 0, "too_close_to_tell": 3}, "mean_difference": -80.3, "mean_absolute_difference_as_percent_of_the_mean_size": 2.5, "mean_absolute_difference_in_changes_between_members_as_percent_of_their_mean_size": null}, "PBEsol against r²SCAN+rVV10": {"on_each_member's_sign": {"agree": 3, "disagree": 0}, "on_each_pair's_order": {"agree": 0, "disagree": 0, "too_close_to_tell": 3}, "mean_difference": -76.0, "mean_absolute_difference_as_percent_of_the_mean_size": 2.4, "mean_absolute_difference_in_changes_between_members_as_percent_of_their_mean_size": null}}}, {"quantity": "the harmonic wavenumber of the mean C–H stretch of CH₃ on N, after the step, in cm⁻¹", "methods_and_checks": [{"for": ["Si(100)-(2×1), with one H on each dimer atom"], "about": "Plane-wave PAW DFT on slabs in VASP 6.6.1, with each method's force constants at its own minimum, for the atoms around the named group alone. In the quantity's name, M stands for an added group's central atom, A for one of the face's own atoms other than C, N, O or a chalcogen, and Hal for a halogen. A mean is over r²SCAN+rVV10's modes of that motion, by our code's assignment, whatever their phase or intensity, so neither it nor a highest mode need be where a member's band peaks. The other methods' modes are matched to those. Anharmonicity, which these values lack, lowers a stretch of H by about 4%, or more if it's hydrogen-bonded. Against 31 measured bands of groups on semiconductors, r²SCAN+rVV10's wavenumbers (with anharmonicity for stretches of H, and otherwise harmonic) are a median 0.6% off, or 12 cm⁻¹, with 12 too high. 30 are within 6%, and the worst is 7% off. Of 23 differences of 20 cm⁻¹ or more between like bands, 23 have the right sign, and their median error is 30%. That passed our marks, which were a median of 2.5%, nine in ten within 6%, four signs in five, and differences to 50%."}, {"for": ["α-cristobalite SiO₂(101) with 4.9 single silanols per nm²"], "about": "Plane-wave PAW DFT on slabs in VASP 6.6.1, with each method's force constants at its own minimum, for the atoms around the named group alone. In the quantity's name, M stands for an added group's central atom, A for one of the face's own atoms other than C, N, O or a chalcogen, and Hal for a halogen. A mean is over r²SCAN+rVV10's modes of that motion, by our code's assignment, whatever their phase or intensity, so neither it nor a highest mode need be where a member's band peaks. The other methods' modes are matched to those. Anharmonicity, which these values lack, lowers a stretch of H by about 4%, or more if it's hydrogen-bonded. Against 27 measured bands of groups on oxides and nitrides, mostly as powders or films, r²SCAN+rVV10's wavenumbers (with anharmonicity for stretches of H, and otherwise harmonic) are a median 1.5% off, or 27 cm⁻¹, with 11 too high. 25 are within 6%, and the worst is 9% off. Of 24 differences of 20 cm⁻¹ or more between like bands, 19 have the right sign, and their median error is 60%. 2 more measured bands couldn't be matched with a calculated one. 1 hadn't finished, and couldn't turn the verdict. That missed our marks, which were a median of 2.5%, nine in ten within 6%, four signs in five, and differences to 50%."}], "members": [{"member": "Si(100)-(2×1), with one H on each dimer atom", "r²SCAN+rVV10": 2995.0, "rev-vdW-DF2": 2914.0, "PBEsol": 2921.0}, {"member": "α-cristobalite SiO₂(101) with 4.9 single silanols per nm²", "r²SCAN+rVV10": 3011.0, "rev-vdW-DF2": 2929.0, "PBEsol": 2945.0}], "agreement": {"margin": 10.0, "all methods": {"on_each_member's_sign": {"agree": 2, "disagree": 0}, "on_each_pair's_order": {"agree": 1, "disagree": 0}}, "rev-vdW-DF2 against r²SCAN+rVV10": {"on_each_member's_sign": {"agree": 2, "disagree": 0}, "on_each_pair's_order": {"agree": 1, "disagree": 0}, "mean_difference": -81.5, "mean_absolute_difference_as_percent_of_the_mean_size": 2.7, "mean_absolute_difference_in_changes_between_members_as_percent_of_their_mean_size": 6.2}, "PBEsol against r²SCAN+rVV10": {"on_each_member's_sign": {"agree": 2, "disagree": 0}, "on_each_pair's_order": {"agree": 1, "disagree": 0}, "mean_difference": -70.0, "mean_absolute_difference_as_percent_of_the_mean_size": 2.3, "mean_absolute_difference_in_changes_between_members_as_percent_of_their_mean_size": 50.0}}}, {"quantity": "the harmonic wavenumber of the highest heavy-atom stretch of CH₃ on N, after the step, in cm⁻¹", "methods_and_checks": [{"for": ["Si(100)-(2×1), with one H on each dimer atom"], "about": "Plane-wave PAW DFT on slabs in VASP 6.6.1, with each method's force constants at its own minimum, for the atoms around the named group alone. In the quantity's name, M stands for an added group's central atom, A for one of the face's own atoms other than C, N, O or a chalcogen, and Hal for a halogen. A mean is over r²SCAN+rVV10's modes of that motion, by our code's assignment, whatever their phase or intensity, so neither it nor a highest mode need be where a member's band peaks. The other methods' modes are matched to those. Anharmonicity, which these values lack, lowers a stretch of H by about 4%, or more if it's hydrogen-bonded. Against 31 measured bands of groups on semiconductors, r²SCAN+rVV10's wavenumbers (with anharmonicity for stretches of H, and otherwise harmonic) are a median 0.6% off, or 12 cm⁻¹, with 12 too high. 30 are within 6%, and the worst is 7% off. Of 23 differences of 20 cm⁻¹ or more between like bands, 23 have the right sign, and their median error is 30%. That passed our marks, which were a median of 2.5%, nine in ten within 6%, four signs in five, and differences to 50%."}, {"for": ["β-Si₃N₄(0001) with 6.0 NH₂ and 6.0 NH per nm²"], "about": "Plane-wave PAW DFT on slabs in VASP 6.6.1, with each method's force constants at its own minimum, for the atoms around the named group alone. In the quantity's name, M stands for an added group's central atom, A for one of the face's own atoms other than C, N, O or a chalcogen, and Hal for a halogen. A mean is over r²SCAN+rVV10's modes of that motion, by our code's assignment, whatever their phase or intensity, so neither it nor a highest mode need be where a member's band peaks. The other methods' modes are matched to those. Anharmonicity, which these values lack, lowers a stretch of H by about 4%, or more if it's hydrogen-bonded. Against 27 measured bands of groups on oxides and nitrides, mostly as powders or films, r²SCAN+rVV10's wavenumbers (with anharmonicity for stretches of H, and otherwise harmonic) are a median 1.5% off, or 27 cm⁻¹, with 11 too high. 25 are within 6%, and the worst is 9% off. Of 24 differences of 20 cm⁻¹ or more between like bands, 19 have the right sign, and their median error is 60%. 2 more measured bands couldn't be matched with a calculated one. 1 hadn't finished, and couldn't turn the verdict. That missed our marks, which were a median of 2.5%, nine in ten within 6%, four signs in five, and differences to 50%."}], "members": [{"member": "Si(100)-(2×1), with one H on each dimer atom", "r²SCAN+rVV10": 1179.0, "rev-vdW-DF2": 1155.0, "PBEsol": 1180.0}, {"member": "β-Si₃N₄(0001) with 6.0 NH₂ and 6.0 NH per nm²", "r²SCAN+rVV10": 1163.0, "rev-vdW-DF2": 1137.0, "PBEsol": 1164.0}], "agreement": {"margin": 10.0, "all methods": {"on_each_member's_sign": {"agree": 2, "disagree": 0}, "on_each_pair's_order": {"agree": 1, "disagree": 0}}, "rev-vdW-DF2 against r²SCAN+rVV10": {"on_each_member's_sign": {"agree": 2, "disagree": 0}, "on_each_pair's_order": {"agree": 1, "disagree": 0}, "mean_difference": -25.0, "mean_absolute_difference_as_percent_of_the_mean_size": 2.1, "mean_absolute_difference_in_changes_between_members_as_percent_of_their_mean_size": 12.5}, "PBEsol against r²SCAN+rVV10": {"on_each_member's_sign": {"agree": 2, "disagree": 0}, "on_each_pair's_order": {"agree": 1, "disagree": 0}, "mean_difference": 1.0, "mean_absolute_difference_as_percent_of_the_mean_size": 0.1, "mean_absolute_difference_in_changes_between_members_as_percent_of_their_mean_size": 0.0}}}, {"quantity": "the harmonic wavenumber of the mean umbrella of CH₃ on N, after the step, in cm⁻¹", "methods_and_checks": [{"for": ["Si(100)-(2×1), with one H on each dimer atom"], "about": "Plane-wave PAW DFT on slabs in VASP 6.6.1, with each method's force constants at its own minimum, for the atoms around the named group alone. In the quantity's name, M stands for an added group's central atom, A for one of the face's own atoms other than C, N, O or a chalcogen, and Hal for a halogen. A mean is over r²SCAN+rVV10's modes of that motion, by our code's assignment, whatever their phase or intensity, so neither it nor a highest mode need be where a member's band peaks. The other methods' modes are matched to those. Anharmonicity, which these values lack, lowers a stretch of H by about 4%, or more if it's hydrogen-bonded. Against 31 measured bands of groups on semiconductors, r²SCAN+rVV10's wavenumbers (with anharmonicity for stretches of H, and otherwise harmonic) are a median 0.6% off, or 12 cm⁻¹, with 12 too high. 30 are within 6%, and the worst is 7% off. Of 23 differences of 20 cm⁻¹ or more between like bands, 23 have the right sign, and their median error is 30%. That passed our marks, which were a median of 2.5%, nine in ten within 6%, four signs in five, and differences to 50%."}, {"for": ["α-cristobalite SiO₂(101) with 4.9 single silanols per nm²", "β-Si₃N₄(0001) with 6.0 NH₂ and 6.0 NH per nm²"], "about": "Plane-wave PAW DFT on slabs in VASP 6.6.1, with each method's force constants at its own minimum, for the atoms around the named group alone. In the quantity's name, M stands for an added group's central atom, A for one of the face's own atoms other than C, N, O or a chalcogen, and Hal for a halogen. A mean is over r²SCAN+rVV10's modes of that motion, by our code's assignment, whatever their phase or intensity, so neither it nor a highest mode need be where a member's band peaks. The other methods' modes are matched to those. Anharmonicity, which these values lack, lowers a stretch of H by about 4%, or more if it's hydrogen-bonded. Against 27 measured bands of groups on oxides and nitrides, mostly as powders or films, r²SCAN+rVV10's wavenumbers (with anharmonicity for stretches of H, and otherwise harmonic) are a median 1.5% off, or 27 cm⁻¹, with 11 too high. 25 are within 6%, and the worst is 9% off. Of 24 differences of 20 cm⁻¹ or more between like bands, 19 have the right sign, and their median error is 60%. 2 more measured bands couldn't be matched with a calculated one. 1 hadn't finished, and couldn't turn the verdict. That missed our marks, which were a median of 2.5%, nine in ten within 6%, four signs in five, and differences to 50%."}], "members": [{"member": "Si(100)-(2×1), with one H on each dimer atom", "r²SCAN+rVV10": 1433.0, "rev-vdW-DF2": 1393.0, "PBEsol": 1366.0}, {"member": "α-cristobalite SiO₂(101) with 4.9 single silanols per nm²", "r²SCAN+rVV10": 1442.0, "rev-vdW-DF2": 1403.0, "PBEsol": 1379.0}, {"member": "β-Si₃N₄(0001) with 6.0 NH₂ and 6.0 NH per nm²", "r²SCAN+rVV10": 1434.0, "rev-vdW-DF2": 1395.0, "PBEsol": 1369.0}], "agreement": {"margin": 10.0, "all methods": {"on_each_member's_sign": {"agree": 3, "disagree": 0}, "on_each_pair's_order": {"agree": 0, "disagree": 0, "too_close_to_tell": 3}}, "rev-vdW-DF2 against r²SCAN+rVV10": {"on_each_member's_sign": {"agree": 3, "disagree": 0}, "on_each_pair's_order": {"agree": 0, "disagree": 0, "too_close_to_tell": 3}, "mean_difference": -39.3, "mean_absolute_difference_as_percent_of_the_mean_size": 2.7, "mean_absolute_difference_in_changes_between_members_as_percent_of_their_mean_size": null}, "PBEsol against r²SCAN+rVV10": {"on_each_member's_sign": {"agree": 3, "disagree": 0}, "on_each_pair's_order": {"agree": 0, "disagree": 0, "too_close_to_tell": 3}, "mean_difference": -65.0, "mean_absolute_difference_as_percent_of_the_mean_size": 4.5, "mean_absolute_difference_in_changes_between_members_as_percent_of_their_mean_size": null}}}]}